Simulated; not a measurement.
{"formula": "Na2CdIrF8", "space_group": "Cmmm", "property": "orbital make-up of the electronic states", "method": {"name": "r²SCAN, with Löwdin's projections of the states", "program": "our DFT code", "known_error": "In our tests on 61 crystals, our DFT code and VASP agreed within 0.05 eV on a centre and 1 point on a share nine times in ten, but another choice of orbitals often changes a share by 10 to 60% of itself, and typically moves a centre by 0.1 eV, or by 0.3 for an early metal's d and 0.7 for a metal's p."}, "notes": ["Our DFT code projects the states on free atoms' orbitals, made orthogonal by Löwdin's method, and our own script averages over energy, so counts and shares are approximate.", "A shell's centre is the mean energy of the middle 80% of its filled states, over all its element's atoms, and its marks are the means around their 10% and 90% points. Its count includes its share of the bonds, so a formally empty shell has one too.", "What a shell has below the lowest energy that is counted, as in the 2s bands of N, O and F, is left out, so its count can be short.", "In our tests against measurement (in arXiv:1505.05245 and arXiv:2007.11150), r²SCAN put the d states of Zn and Cd 1.6 to 3.2 eV too high.", "Energies are from the valence-band top, and states are counted down to −12 eV, or −17 for Cd 4d. A shell may have gaps between its marks, so its centre is a mean and needn't be a level. Weight in a distant band can pull a mark far out, and the centre too.", "The shares of the highest filled and the lowest empty state are means over any states that are degenerate with them. Those within 0.3 eV can differ, since a flatter band nearby can outweigh that state.", "The rest of the states lies in shells that aren't named, such as most elements' outer s, or in no orbital, as between the atoms. Most metals' empty p shells aren't projected on, so their neighbours' counts and shares take in part of that weight.", "These states are calculated without spin–orbit coupling, which would split Ir 5d.", "The remaining notes are on the crystal's structure and ground state.", "The magnetic orders were compared without spin–orbit coupling, which is strong on Ir, and can change which is lowest.", "r²SCAN can choose the wrong magnetic order, or give one to a crystal that really has none."], "caution": "The crystal's structure or ground state is in some doubt; see the notes after the results.", "structure": {"cell": {"a": 6.929, "b": 7.118, "c": 6.964}, "sites": [["Na", "4k", 0, 0, 0.2466], ["Cd", "2b", 0.5, 0, 0], ["Ir", "2c", 0.5, 0, 0.5], ["F", "4g", 0.2018, 0, 0], ["F", "4h", 0.2222, 0, 0.5], ["F", "8n", 0, 0.319, 0.2887]], "relaxed_in": "r²SCAN", "starting_structure": "a calculated one from the Alexandria database"}, "values": {"filled_shells": {"Cd 4d": {"electrons_per_atom": 9.9, "centre_eV": -6.61, "lower_mark_eV": -7.2, "upper_mark_eV": -4.4}, "Ir 5d": {"electrons_per_atom": 6.4, "centre_eV": -3.31, "lower_mark_eV": -7.1, "upper_mark_eV": -0.1}, "F 2p": {"electrons_per_atom": 5.6, "centre_eV": -4.06, "lower_mark_eV": -6.6, "upper_mark_eV": -2.0}}, "shares_within_0.3_eV_of_the_valence_band_top_percent": {"Ir 5d": 65, "F 2p": 33, "Cd 4d": 1, "the rest": 1}, "shares_within_0.3_eV_of_the_conduction_band_bottom_percent": {"Ir 5d": 72, "F 2p": 27, "the rest": 1}, "shares_of_the_highest_filled_state_percent": {"Ir 5d": 65, "F 2p": 34, "the rest": 1}, "shares_of_the_lowest_empty_state_percent": {"Ir 5d": 72, "F 2p": 27, "the rest": 1}}, "ground_state": {"method": "r²SCAN", "program": "our DFT code", "energy_above_hull_meV_per_atom": 57, "magnetic_order": "antiferromagnetic", "kind_of_order_is_decided_in_this_method": false}, "notes_on_the_results": {"notes": ["The remaining notes are on the crystal's structure and ground state.", "The crystal's relaxation began in space group P2/m with 12 atoms in the primitive cell, and ended within 0.03 Å of the higher symmetry of space group Cmmm.", "The magnetic order is undecided, since the lowest states are too close to rank with confidence.", "The gap depends on the order: in r²SCAN and on the same k-points, another state, with a net moment of 1.0 μB per formula unit, has a gap that is 0.09 eV narrower.", "Without a U, the gap in r²SCAN of a compound with moments on an open d shell can be several times too narrow."]}, "run_times": {"this_property": ["Our DFT code, r²SCAN single point with density of states (24 atoms, 5×5×5 k-mesh, 9×9×9 k-mesh for the density of states, spin-polarised): 2.0 min on 16 vCPUs (Intel Xeon)."]}}